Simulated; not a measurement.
{"material": "amorphous La₃₈Ti₃₃Hf₂₉ oxide", "nominal_atomic_percent": {"Hf": 10.32, "La": 13.52, "O": 64.41, "Ti": 11.74}, "how_its_cells_were_made": "The learned potential PET-MAD-S 1.6 cooled 6 melts of about 102 atoms (starting temperature 4100 to 4500 K) at 90 to 99 K/ps, with its pressure corrected to DFT's, to 45% of their starting temperature, and then to 300 K in a few ps. VASP, in r²SCAN+rVV10 without spin, then relaxed each glass's atoms and volume at 0 K. Springs kept the hot anions from pairing. So fast a quench leaves more disorder than a real glass has, and the composition may really crystallise or unmix.", "cells": 6, "density": {"method": "The volume that VASP's r²SCAN+rVV10 gave after the learned potential's quench.", "known_error": "It was 4% from the measured density (root mean square) in 45 oxide glasses and dense films.", "g_per_cm3": 6.44}, "thermal_conductivity": {"method": "Calculated by the harmonic theory of Allen and Feldman, in r²SCAN+rVV10 without spin, by our plane-wave PAW DFT code. That relaxed each cell's atoms again at its volume, to 0.003 eV/Å, and found its force constants by perturbation theory, at 500 eV and Γ. They were interpolated to 4×4×4 wavevectors, with the long-ranged forces of the Born charges. A mode's diffusivity sums its couplings to the others by the heat flux, and we gave that sum's delta function a Gaussian's standard deviation of 0.99 to 1 meV, which is four spacings of the lower half of the modes. The modes have Bose–Einstein statistics, and the structure is frozen at every temperature. Anharmonicity, the long free paths of sound waves, any electrons' heat and a film's interfaces are left out.", "known_error": "It usually reads low, and it failed its check on films. For about 55 bulk oxide glasses at room temperature, it gave a median 0.8 of the measured value, and 0.65 to 1.1 for eight in ten. About a quarter of those were measured as diffusivities, which we multiplied by our own heat capacities. For 19 oxide and nitride films the median was 0.8 too, but that range was 0.5 to 1.6, and it predicted the changes between one laboratory's films no better than assuming none. In–Zn and In–Ga–Zn oxides read 0.45 to 0.75, and no oxide of Hf or Zr could be checked. Other temperatures are nearly unchecked, and the cold values can be much lower still, as Si₃N₄'s was at 100 K.", "numerical_tests": "In tests on three to fourteen oxide cells each, other k-points, a higher cutoff or HSE06 moved the value at 300 K by under 2%. Twice the atoms moved Al₂O₃'s by 2%, and SiO₂'s by −1 ± 8%. VASP's force constants, with our own sum, agreed within 3% in two cells.", "cautions": ["Some of these results are doubtful; see the notes after them."], "at_300_k_w_per_m_k": 0.773, "its_standard_error_over_the_cells": 0.006, "by_cell_at_300_k_w_per_m_k": {"1": 0.776, "2": 0.773, "3": 0.779, "4": 0.793, "5": 0.772, "6": 0.747}, "thermal_diffusivity_at_300_k_mm2_per_s": 0.33, "by_temperature_w_per_m_k": {"100 K": 0.39, "150 K": 0.534, "200 K": 0.642, "250 K": 0.719, "300 K": 0.773, "400 K": 0.841, "500 K": 0.879, "600 K": 0.902}, "notes_on_the_results": {"cautions": ["In cells 1, 2, 3 and 6, some interpolated modes away from Γ are imaginary, and are left out."]}}, "minimum_thermal_conductivity": {"method": "Cahill and Pohl's formula, for comparison, with the speeds of sound from Voigt's averages of VASP's r²SCAN+rVV10 elastic constants. For those a learned potential proposed how the ions follow a strain.", "known_error": "For about 75 oxides and nitrides, the value at 300 K was a median 1.0 times the measured one, and 0.7 to 1.6 for eight in ten. Such cells' Young's moduli average about a fifth under the measured ones, so the speeds are probably a tenth low.", "longitudinal_and_transverse_speeds_km_per_s": [4.83, 2.49], "at_300_k_w_per_m_k": 0.86, "at_high_temperature_w_per_m_k": 0.95}, "thermodynamics": {"method": "Our harmonic sums over the same r²SCAN+rVV10 modes of our DFT code, at constant volume.", "known_error": "They weren't checked against measurements. They leave out anharmonicity, expansion, the glass transition and the configurational entropy.", "heat_capacity_j_per_g_k": {"100 K": 0.159, "150 K": 0.235, "200 K": 0.292, "250 K": 0.334, "300 K": 0.364, "400 K": 0.402, "500 K": 0.423, "600 K": 0.436}, "vibrational_entropy_at_300_k_j_per_k_and_mole_of_atoms": 21.4, "zero_point_energy_mev_per_atom": 64.0}, "vibrations": {"method": "Our sums over the same harmonic r²SCAN+rVV10 modes and Allen–Feldman diffusivities of our DFT code, with the cells pooled. A participation ratio is 1 where all atoms share a mode's energy equally.", "known_error": "They weren't checked against measurements. In four cells of various glasses, VASP's wavenumbers agreed within about 5 cm⁻¹ (root mean square). So small a cell describes the lowest band poorly, and overstates a localised mode's participation ratio.", "columns": ["per cent of the modes", "their mean diffusivity in mm²/s", "per cent of the conductivity at 300 K", "their mean participation ratio at Γ", "per cent of the infrared intensity at Γ, by the Born charges of every cell"], "by_wavenumber_per_cm": {"0 to 50": [2.3, 0.784, 7.0, 0.16, 0.3], "50 to 100": [8.9, 0.471, 16.2, 0.22, 1.2], "100 to 150": [10.2, 0.365, 14.1, 0.27, 2.7], "150 to 200": [9.2, 0.294, 9.9, 0.37, 5.9], "200 to 250": [8.5, 0.258, 7.8, 0.4, 7.4], "250 to 300": [8.2, 0.272, 7.5, 0.38, 10.6], "300 to 350": [8.0, 0.294, 7.5, 0.37, 10.3], "350 to 400": [7.6, 0.309, 7.1, 0.37, 12.6], "400 to 450": [7.1, 0.294, 5.9, 0.35, 10.0], "450 to 500": [6.0, 0.277, 4.3, 0.31, 8.0], "500 to 550": [5.6, 0.274, 3.6, 0.27, 7.8], "550 to 600": [4.4, 0.302, 2.8, 0.26, 6.8], "600 to 650": [3.9, 0.31, 2.3, 0.26, 5.9], "650 to 700": [2.8, 0.335, 1.6, 0.25, 4.5], "700 to 750": [3.0, 0.251, 1.2, 0.21, 2.8], "750 to 800": [2.6, 0.203, 0.7, 0.15, 1.9], "800 to 850": [1.5, 0.124, 0.2, 0.09, 1.3], "850 to 900": [0.2, 0.074, 0.0, 0.05, 0.3]}}, "dielectric_response": {"method": "Perturbation theory in r²SCAN+rVV10 by our DFT code, on a shifted 2×2×2 mesh, with the ions' part from the harmonic modes at Γ. One soft mode can dominate that part in a cell, so these are medians over every cell.", "known_error": "These weren't themselves checked against measurements. In 356 oxide cells both constants were a median 2% above those of a method in VASP, whose static constant erred by about 25% against measured oxides. That one was 1.6 to 1.8 times too high for five of nine films with much La or Zr, and only 0.4 to 0.6 of the four highest measured constants, those of Nb₂O₅, SrTa₂O₆, LaLuO₃ and a bismuth borate.", "electronic_dielectric_constant": 4.48, "static_dielectric_constant": 24.1, "mean_born_charges_e": {"Hf": 4.91, "La": 4.3, "O": -2.52, "Ti": 4.55}}, "run_times": ["r²SCAN+rVV10 relaxation, perturbation theory with a field and Allen–Feldman sums in our DFT code, 6 runs (101 to 104 atoms): 780 to 937 s each on 16 vCPUs (AMD EPYC)."]}